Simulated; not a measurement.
{"formula": "CH8N3O3P", "space_group": "P2_1", "property": "refractive index and optical absorption", "method": {"name": "r²SCAN+rVV10 by independent particles, moved to HSE06's gap, without excitons, local fields, phonons or spin–orbit coupling", "program": "dft", "known_error": "In our tests on three crystals of molecules or rare-gas atoms the refractive index was 6 to 9% too high, partly because their relaxed cells are denser than the measured ones."}, "notes": ["Local fields, which are strong in a molecule or a molecular ion, would lower the index most along its bonds, and can halve the birefringence, though they hardly changed a carbonate's.", "The onsets rest on HSE06's gap, which is too narrow in such crystals, and leave out excitons, which lower a real edge and so take back much of that error, or reverse it. In our two tests, that gap lay 0.3 and 0.4 eV above the measured edge of absorption.", "Coordinates of k are in the reciprocal axes of the conventional cell.", "The remaining notes are on the crystal's structure and ground state.", "In a crystal of molecules, the gap in r²SCAN+rVV10 was typically 35 to 45% narrower than by G₀W₀ in our tests."], "values": {"refractive_index_at_long_wavelengths": 1.57, "electronic_permittivity": 2.47, "refractive_index_at_589_nm": 1.59, "refractive_index_at_589_nm_by_polarisation": {"along a": 1.53, "along b": 1.58, "perpendicular to the ab plane": 1.64}, "birefringence_at_long_wavelengths": 0.102, "birefringence_at_589_nm": 0.107, "abbe_number": 58, "onset_of_direct_absorption_at_1_per_μm_eV": 7.44, "onset_above_band_gap_eV": 0.15, "onset_of_direct_absorption_at_10_per_μm_eV": 7.44, "direct_absorption_at_589_nm_per_μm": 0, "efficiency_of_an_ideal_solar_cell_0.5_μm_thick_by_direct_absorption_percent": 0.0}, "structure": {"cell": {"a": 4.262, "b": 7.373, "c": 9.167, "beta": 99.09}, "sites": [["C", "2a", 0.1871, 0, 0.3226], ["H", "2a", 0.0472, 0.6389, 0.8554], ["H", "2a", 0.0815, 0.7031, 0.6096], ["H", "2a", 0.1229, 0.0586, 0.5299], ["H", "2a", 0.1858, 0.9571, 0.102], ["H", "2a", 0.2211, 0.4533, 0.1419], ["H", "2a", 0.4538, 0.846, 0.4769], ["H", "2a", 0.4465, 0.2123, 0.9382], ["H", "2a", 0.49, 0.7924, 0.294], ["P", "2a", 0.4462, 0.9435, 0.8298], ["O", "2a", 0.3345, 0.8889, 0.6726], ["O", "2a", 0.3378, 0.8233, 0.947], ["O", "2a", 0.3319, 0.1459, 0.8478], ["N", "2a", 0.0773, 0.1016, 0.4233], ["N", "2a", 0.1081, 0.0371, 0.1794], ["N", "2a", 0.3777, 0.8602, 0.367]], "relaxed_in": "r²SCAN+rVV10", "starting_structure": "a measured one from the Crystallography Open Database"}, "ground_state": {"method": "r²SCAN+rVV10", "program": "dft", "energy_above_hull_meV_per_atom": 74, "magnetic_order": "none"}, "notes_on_the_results": {"notes": ["Every transition is moved up by 1.11 eV, which makes the least direct gap 7.44 eV, as in HSE06. The band gap in HSE06 is 7.29 eV, and without phonons nothing is absorbed between the two.", "The transition across r²SCAN+rVV10's least direct gap, at a point near k = (0.39, 0, 0.18), is weak: its Kane energy 2|p|²/m is 0.72 eV, as a mean over polarisations. The first transition at that point whose mean Kane energy is 1 eV or more lies 0.10 eV higher. But absorption is strong just above that gap, so the transition across the least direct gap doesn't describe the edge.", "Up to 14 eV, the mean ε₂, smoothed, has peaks of 4.0 at 7.8 eV and 2.0 at 10.5 eV.", "The remaining notes are on the crystal's structure and ground state.", "Its volume ends 7% smaller than in the measured structure from which it began. The calculation leaves out thermal and zero-point expansion."]}, "run_times": {"this_property": ["HSE06 single point with band energies (32 atoms, 20 k-points, bands at 4 k-points): 60 s on 16 vCPUs (AMD EPYC).", "r²SCAN+rVV10 single point with independent-particle optics, 2 runs (32 atoms, 72 k-points): 11 s (1 k-point for the optics, 54 empty bands) and 66 s (77 empty bands) on 16 vCPUs (AMD EPYC).", "Together these used 37 vCPU-minutes."]}}